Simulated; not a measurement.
{"material": "amorphous Sn₀.₇Al₀.₃O₁.₈₅ on InGaAs₂", "family": "amorphous insulators on silicon, germanium and other cubic channels", "design": {"channel": "InGaAs2", "host": "Sn", "guest": "Al", "share": 0.3, "nitrogen": 0}, "what": "band alignment of amorphous Sn₀.₇Al₀.₃O₁.₈₅ and InGaAs₂(001), as the mean of 10 stacks", "method": "A stack is periodic, with two abrupt interfaces on InGaAs₂(001), and has no native oxide, interlayer, hydrogen or fixed charge. Both of the channel's faces end in Ga and In. The insulator has just enough extra anions to take the electrons of the faces' cut bonds. The channel is an unstrained, ordered cell of eight atoms, and not a random alloy. The insulator was melted and quenched between the faces by the learned potential PET-MAD, with every mass set to 25 u, under restraints that keep the channel whole, its back bonds free of anions, the anions apart and the film unpolarised. Then r²SCAN relaxed it for up to about eight steps at one k-point, with the channel's inner planes held, and lined up the two sides by the potentials at their atoms. The insulator's edges are medians over 6 cells of the glass alone, which PET-MAD quenched and r²SCAN relaxed. They are from PBE0 with 1/ε∞ of exact exchange, in one snapshot of PET-MAD's zero-point and 300 K vibrations. The channel's edges are HSE06's at r²SCAN's lattice, with the valence edge raised as spin–orbit coupling raises r²SCAN's. The code is our DFT code, but for the channel's lattice and spin–orbit shift and the glass's ε∞, which are VASP's. The optical permittivity is from r²SCAN in VASP.", "check_against_measurements": {"summary": "This method failed its check, against internal photoemission from one group on 12 channels and photoemission from seven groups on silicon. Between channels, a change in the insulator's conduction edge over the channel's valence edge was 0.68 eV off (root mean square), where 0.5 was allowed and predicting no change gives 0.70. A change of insulator was 0.69 eV off for electrons, against 0.64, and 0.87 for holes, against 0.92. Without silica, both were about twice as far off as predicting no change. Against internal photoemission, the conduction edges of insulators other than silica lay 0.5 eV too low on silicon, on average, and 0.5 eV too high on germanium. Barriers for holes were 0.7 eV too high on average, and Al₂O₃'s and HfO₂'s on silicon 0.9 to 2.3 eV too high. Nine of the alloy channels weren't compared, SiGe among them. The channel's gap, which the barrier for electrons subtracts, is unchecked, as are the density, the permittivity and the bonds.", "properties": {}}, "caveats": ["The potential feels no long-range field, and it sets where the ions near the interface end up, and so the interface's dipole. Melting eight pairs again in r²SCAN moved their mean barriers by up to 0.7 eV, and the standard errors leave that out.", "A stack has a gap if r²SCAN gives it over 0.3 eV at its one k-point. The others are averaged in, and the mean is unsound if they are the majority.", "By our own rule, a cell is partly crystallised if its cations' strongest Bragg peak is over half a perfect crystal's. Glassy ones have 0.15 to 0.4 of it, and some lie between.", "The hybrid's gaps of these glasses can miss those of real films by about 2 eV either way. Silica's is 9.9 eV against a measured 8.9 (Afanas'ev and Stesmans, 2000)."], "percent_of_stacks_with_a_gap": 40.0, "channel_gap_ev": 0.52, "values": {"electron_barrier_ev": null, "hole_barrier_ev": null, "insulator_gap_ev": 3.742, "density_g_cm3": 5.359, "optical_permittivity": 3.628}, "standard_errors_of_sampling": {"electron_barrier_ev": 0.098, "hole_barrier_ev": 0.112, "insulator_gap_ev": 0.061, "density_g_cm3": 0.038, "optical_permittivity": 0.034}, "standard_deviation_between_stacks_ev": 0.307, "with_the_glass_edges_from": {"r2scan": {"electron_barrier_ev": null, "hole_barrier_ev": null}, "hse06": {"electron_barrier_ev": null, "hole_barrier_ev": null}, "dielectric_dependent_pbe0_at_rest": {"electron_barrier_ev": null, "hole_barrier_ev": null}}, "partly_crystallised_but_counted_with_the_rest": {"stacks": "0 of 10", "cells_of_the_glass": "0 of 6"}, "definitions": "The barrier for holes is the channel's valence edge less the insulator's, and that for electrons is the insulator's conduction edge less the channel's. By our own rule, the glass's valence edge passes over one filled level for every 20 anions, which in oxides usually puts it 0.2 to 0.7 eV under the highest, and with nitrogen can put it further. Its conduction edge passes over up to as many empty levels that are spread over fewer than ten atoms.", "notes_on_the_results": {"why_null": "Most of this design's stacks have no gap, so charge can cross their interfaces and pin the line-up. The mean barriers are left null, as are those of each stack with no gap."}, "run_times": ["r²SCAN and HSE06 on the channel's crystal in our DFT code (8 atoms): 279 s on 16 vCPUs (AMD EPYC).", "melt, quench and vibrations of the glass with PET-MAD, 6 runs (114 atoms): 1,437 to 2,734 s each on 4 vCPUs (AMD EPYC, Intel Xeon).", "r²SCAN relaxation of the glass in our DFT code, 6 runs (114 atoms): 235 to 470 s each on 16 vCPUs (AMD EPYC, Intel Xeon).", "levels of the glass in our DFT code, once with HSE06 and twice with dielectric-dependent PBE0, 6 runs (114 atoms): 297 to 503 s each on 16 vCPUs (AMD EPYC, Intel Xeon).", "melt and quench of the insulator on the channel with PET-MAD, 10 runs (254 atoms): 632 to 1,002 s each on 16 vCPUs (Intel Xeon).", "r²SCAN relaxation of the stack in our DFT code, 10 runs (254 atoms): 338 to 625 s each on 16 vCPUs (AMD EPYC, Intel Xeon)."]}